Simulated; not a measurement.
{"formula": "FeSbO4", "space_group": "Cmmm", "property": "magnetic ground state among collinear orders", "method": {"name": "r²SCAN+U (U = 2.5 eV on Fe)", "program": "dft", "known_error": "On oxides and halides with a U in our tests, it told rightly whether a magnet has a net moment or is an antiferromagnet in 158 of 184, missed measured ordered moments by 0.3 μB on average, and gave an order to 10 of 11 that really have none. Its competing phases and elements may have used one too. Put on one zero, their energies agreed within 0.13 meV per atom in nine of ten, but about one magnetic run in fifty ended in another state."}, "notes": ["The moments are spins alone, and a site's is that within a sphere whose radius is about 0.4 of its atom's shortest bond.", "A label such as O2 counts that element's sites, in the structure's order.", "The values with spin–orbit coupling rest on a further run, with no atom moved and the spins started along c. All the others leave it out.", "In our tests on oxides, the gap in r²SCAN with a U missed measured ones by 0.5 eV on average, and was about as often too wide as too narrow."], "caution": "Some of these results are doubtful; see the notes after them.", "values": {"magnetic_order": "antiferromagnetic", "kind_of_order_is_decided_in_this_method": true, "net_moment_μB_per_formula_unit": 0.0, "site_moments_μB": {"Fe": [4.03, -4.03], "O2": [0.05, -0.05]}, "with_spin_orbit": {"sizes_of_spin_moments_μB": {"Fe": 4.03}}, "without_it_on_the_same_k_points": {"sizes_of_spin_moments_μB": {"Fe": 4.03}}, "list_of_orders": [{"order": "the ground state's order (spins opposed in all of the Fe–Fe pairs at 3.09 Å, half at 4.66 Å and all at 6.70 Å)", "energy_meV_per_magnetic_atom": -29}, {"order": "spins opposed in all of the Fe–Fe pairs at 3.09 Å, 1/4 at 4.66 Å and half at 6.70 Å", "energy_meV_per_magnetic_atom": -27}, {"order": "spins opposed in all of the Fe–Fe pairs at 3.09 Å, none at 4.66 Å and none at 6.70 Å", "energy_meV_per_magnetic_atom": -25}, {"order": "spins opposed in all of the Fe–Fe pairs at 3.09 Å, half at 4.66 Å and none at 6.70 Å", "energy_meV_per_magnetic_atom": -20}, {"order": "parallel spins", "energy_meV_per_magnetic_atom": 0}]}, "structure": {"cell": {"a": 6.452, "b": 6.693, "c": 3.091}, "sites": [["Fe", "2a", 0, 0, 0], ["Sb", "2c", 0.5, 0, 0.5], ["O", "4h", 0.1968, 0, 0.5], ["O", "4i", 0, 0.3075, 0]], "relaxed_in": "r²SCAN+U (U = 2.5 eV on Fe)", "starting_structure": "a calculated one from the Materials Project"}, "ground_state": {"method": "r²SCAN+U", "program": "dft", "energy_above_hull_meV_per_atom": 0}, "notes_on_the_results": {"notes": ["By their coarse meshes of k-points, the list's energies can be several meV off.", "Spins are opposed in all of the Fe–Fe pairs at 3.09 Å. The spins form alternating (111) layers, 2.6 Å apart.", "This is the lowest state found from 11 collinear starts. The list's distances and energies, per Fe, are from rougher runs with fewer k-points, on the structure relaxed from parallel spins. With the two compared states relaxed and with the full k-points, this state lies 30 meV per Fe below parallel spins. The list leaves out further states, from −16.1 up."]}}